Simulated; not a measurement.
{"formula": "RhAsSe", "space_group": "Pca2_1", "property": "spin–orbit splittings at the band edges", "method": {"name": "r²SCAN with spin–orbit coupling", "program": "dft", "known_error": "In our tests on 11 semiconductors with no atom heavier than tellurium, r²SCAN's split-off energies were typically 5% under the measured ones (in Carrier and Wei, arXiv:cond-mat/0403409), while its gaps are usually too narrow, and its spin splittings have had only one test against measurement (Sakano et al., arXiv:1205.3005)."}, "notes": ["The bands, and so the gap, were made self-consistent with spin–orbit coupling, with no atom moved.", "Coordinates of k are in the reciprocal axes of the conventional cell."], "values": {"r²SCAN_gap_without_the_coupling_eV": 1.04, "r²SCAN_gap_with_the_coupling_eV": 1.01, "valence_top_at": "near k = (0.4, 0.37, 0)", "conduction_bottom_at": "near k = (0.43, 0.5, 0.42)", "valence_spin_splitting_meV": 26, "conduction_spin_splitting_meV": 28}, "structure": {"cell": {"a": 5.966, "b": 5.99, "c": 5.955}, "sites": [["Rh", "4a", 0.0066, 0.2428, 0], ["As", "4a", 0.1185, 0.1271, 0.3788], ["Se", "4a", 0.1166, 0.6361, 0.1133]], "relaxed_in": "r²SCAN", "starting_structure": "a calculated one from the Open Quantum Materials Database"}, "ground_state": {"method": "r²SCAN", "program": "dft", "energy_above_hull_meV_per_atom": 0, "magnetic_order": "none"}, "notes_on_the_results": {"notes": ["Without the coupling, neither edge is a threefold level that lies clear of the other bands, so no split-off energy is given.", "Spins at the valence edge: the band's two branches lie 26 meV apart. The edge lies 0.171 Å⁻¹ from the zone-boundary point k = (0.5, 0.5, 0), where time reversal makes them meet, and 248 meV higher than the band there. That is more than the splitting, so the edge has been moved by something else, and no linear coefficient describes it. Close to that point the band's branches part by 2αk, with α of 0.19 eV Å along [1 0 0], 0.12 along [0 0 1], and next to nothing at right angles to both, which doesn't count as the edge's.", "Spins at the conduction edge: the band's two branches lie 28 meV apart. The edge lies 0.106 Å⁻¹ from the zone-boundary point k = (0.5, 0.5, 0.5), where time reversal makes them meet, and 134 meV lower than the band there. That is more than the splitting, so the edge has been moved by something else, and no linear coefficient describes it.", "The remaining notes are on the crystal's structure and ground state.", "At its size, the gap in r²SCAN is typically 20 to 40% too narrow, by our tests, and can be under half the real one."]}, "run_times": {"this_property": ["r²SCAN+SOC single point with band energies (12 atoms, 54 k-points, with a search for the band edges over many further k-points): 66 s on 16 vCPUs (AMD EPYC)."]}}